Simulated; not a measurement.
{"formula": "Cu2HgSiTeS3", "space_group": "Cm", "property": "point defect", "of": {"defect": "Si vacancy"}, "method": {"name": "HSE06 supercell at one k-point, with the atoms held where r²SCAN left them after a search in PBEsol, and corrected for its size", "program": "VASP 6.6.1, with our DFT code for the band gap and the permittivities, and pydefect 0.10.1 for the correction"}, "notes": ["Charges from +2 to −4 were calculated, in a supercell of 48 atoms whose images lie 10.3 Å apart. There, at one mean-value k-point, away from Γ, VASP relaxed 42 defect structures with PBEsol, and then, with r²SCAN, the best at each charge that the defect held. A relaxation stops, often at its first step in the second functional, once it is predicted to gain under 4 meV more in the first or 8 meV in the second, and that gain is counted. One that runs out of steps may have up to 50 meV left. The size correction (after Kumagai and Oba) uses a static permittivity of 12 to 21 by axis.", "VASP then ran HSE06 on six of the defect's structures and on the perfect cell, with the atoms held. Those are the states that were stable in r²SCAN or might become so, and the hybrid hasn't tested any other charge. The valence-band top is the perfect cell's highest level, moved by r²SCAN's step from its k-point to the true top, and the gap of 1.2 eV is HSE06's by our DFT code. These values leave out spin–orbit coupling, which hardly changes the ground state's gap.", "The remaining notes are on the crystal's structure and ground state.", "r²SCAN puts Cu's and Ag's filled d levels too high, so such a compound's gap is typically 0.6 to 1.1 eV too narrow, and can close."], "caution": "Some of these results are doubtful; see the notes after them.", "values": {"host_band_gap_eV": 1.21, "further_charges_may_be_stable": true}, "structure": {"cell": {"a": 8.026, "b": 7.975, "c": 6.559, "beta": 125.86}, "sites": [["Cu", "4b", 0, 0.2242, 0], ["Hg", "2a", 0.4974, 0, 0.4831], ["Si", "2a", 0.9566, 0, 0.454], ["Te", "2a", 0.341, 0, 0.7563], ["S", "2a", 0.8876, 0, 0.7272], ["S", "4b", 0.348, 0.2834, 0.2122]], "relaxed_in": "r²SCAN", "starting_structure": "a calculated one from the Open Quantum Materials Database"}, "ground_state": {"method": "r²SCAN", "program": "our DFT code", "energy_above_hull_meV_per_atom": 91, "magnetic_order": "none"}, "notes_on_the_results": {"notes": ["As the Fermi level rises through the gap, the defect's charge goes from +2 to 0, then −2, then −3. (+2/0) lies 0.41 eV above the valence-band top and 0.80 eV below the conduction-band bottom. It takes more than one electron at once, and there the charge +1 lies at most 0.41 eV higher (which is what a free hole adds to the charge of 0), so the size of any negative U isn't known. (0/−2) lies 1.00 eV above the valence-band top and 0.21 eV below the conduction-band bottom. It takes more than one electron at once (negative U), and there the charge −1 lies 0.36 eV higher. (−2/−3) lies 1.07 eV above the valence-band top and 0.14 eV below the conduction-band bottom.", "Counting from the valence-band top, the study from r²SCAN's energies, in the same gap, has (+2/0) at 0.28 eV; (0/−1) at 0.76 eV; (−1/−2) at 0.88 eV; (−2/−3) at 1.21 eV.", "At a charge of −3, with one unpaired electron and 67% of the atoms' spin on two S, two Cu and two Te, its 3 nearest S (at first 2.16 Å away) move about 0.1 Å outwards, and its nearest Te (at first 2.51 Å away) moves about 0.4 Å inwards. At a charge of −2, with two unpaired electrons and 53% of the atoms' spin on two S, two Te and one Cu, its 3 nearest S (at first 2.16 Å away) move about 0.1 Å outwards, and its nearest Te (at first 2.51 Å away) moves about 0.4 Å inwards. At a charge of 0, one Te atom nearby moves 2.3 Å, into the empty site, and then has 3 S at 2.45 to 2.50 Å. At a charge of +2, one Te atom nearby moves 2.1 Å, into the empty site, and then has 3 S at 2.45 Å.", "At a charge of −2 or above, the vacancy's holes can bond the anions around it in many ways. So further starting structures brought those anions together, or moved one towards the empty site. The most promising new structures, if any, were also relaxed in r²SCAN, and count where it finds them clearly lower. A still lower one isn't ruled out. That near the conduction-band bottom, and at so high a charge, (0/−2) and (−2/−3) may not lie in the gap at all, given the error of the correction for the cell's size.", "Each charge's spin was chosen at a k-point that splits degenerate levels, and in PBEsol unless another came close there, so a higher one may be the true one. At a charge of 0 and +2 it has in effect become Te on Si's site beside a vacancy of Te. No barrier to that change was calculated, so a plain vacancy may persist, with other levels. Only the nearest neighbours are listed, so longer bonds may be left out.", "The closed shell at a charge of −4 didn't come out stable, but may be, since in r²SCAN the size correction and the valence-band top's move to HSE06's come to over two thirds of its level's height.", "In r²SCAN another spin lay about as low at a charge of −2. The hybrid wasn't run with that spin, so such a charge may be more stable than it seems here."], "on_the_method": {"known_error": "This sort of defect wasn't checked systematically, but donors' levels deeper than 0.1 eV were 0.3 eV from measured ones on average, and anion vacancies' 0.5 eV."}}, "run_times": {"this_property": ["Our DFT code, r²SCAN single point (8 atoms, 60 k-points): 6 s on 4 vCPUs (AMD EPYC 9R45).", "Our DFT code, HSE06 single point with band energies (8 atoms, 80 k-points, bands at 2 k-points): 82 s on 16 vCPUs (Intel Xeon).", "Our DFT code, r²SCAN single point with band energies (8 atoms, 5×5×5 k-mesh, bands at 4 k-points): 12 s on 4 vCPUs (Intel Xeon).", "Our DFT code, r²SCAN DFPT Γ-point phonons, permittivity and Born charges with their ground state (8 atoms, 245 k-points, further k-points of its own for the field's response): 90 s on 16 vCPUs (AMD EPYC).", "pydefect, finite-size charge corrections, 44 runs: 2 to 3 s each on 4 vCPUs, summing to 97 s.", "Its runs, timed or not, include those on the perfect crystal, and the semilocal search for the defect's structures."]}}